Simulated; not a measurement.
{"formula": "Ca4RuO6", "space_group": "R-3c", "property": "effective masses", "method": {"name": "r²SCAN without spin–orbit coupling or phonons, as the bare bands' conductivity masses, averaged over each edge's carriers at 300 K", "program": "The DFT code and BoltzTraP2 26.3.1", "known_error": "We have no test on magnets or on bands as narrow as its electrons', whose masses depend strongly on the functional, and whose real carriers often hop as small polarons."}, "notes": ["A carrier's mass is the harmonic mean over directions.", "The distance to the next band is the least at one k-point, among the states within 0.1 eV of the edge.", "The moments are held in their order, which a real crystal may have lost at 300 K. Another order, even of nearly the same energy, can halve or double a heavy mass.", "Coordinates of k are in the reciprocal axes of the conventional cell.", "The remaining notes are on the crystal's structure and ground state.", "r²SCAN can choose the wrong magnetic order, or give one to a crystal that really has none."], "caution": "Some of these results are doubtful; see the notes after them.", "values": {"electron_mass_mₑ": 5.7, "electron_masses_by_direction_mₑ": {"in the ab plane": 5.3, "along c": 6.8}, "electron_density_of_states_mass_mₑ": 11, "effective_density_of_conduction_states_at_300_K_per_cm3": 9.5e+20, "conduction_bottom_at": "zone-boundary point k = (0.5, 0, 0.5)", "distance_to_the_next_conduction_band_of_its_spin_eV": 0.0, "hole_mass_mₑ": 2.1, "hole_masses_by_direction_mₑ": {"in the ab plane": 3.5, "along c": 1.2}, "hole_density_of_states_mass_mₑ": 2.2, "effective_density_of_valence_states_at_300_K_per_cm3": 8.2e+19, "valence_top_at": "Γ", "distance_to_the_next_valence_band_of_its_spin_eV": 0.72}, "structure": {"cell": {"a": 9.36, "c": 11.048}, "sites": [["Ca", "6a", 0, 0, 0.25], ["Ca", "18e", 0.3591, 0, 0.25], ["Ru", "6b", 0, 0, 0], ["O", "36f", 0.0331, 0.1915, 0.397]], "relaxed_in": "r²SCAN", "starting_structure": "a calculated one from the Alexandria database"}, "ground_state": {"method": "r²SCAN", "program": "dft", "energy_above_hull_meV_per_atom": 15, "magnetic_order": "antiferromagnetic"}, "notes_on_the_results": {"notes": ["The gap of these bands, 0.52 eV, is well under HSE06's, 1.92, but HSE06 can overstate the gaps of such compounds, so either may be the nearer.", "The real crystal may be a metal, without these band edges.", "The remaining notes are on the crystal's structure and ground state.", "Without a U, the gap in r²SCAN of a compound with moments on an open d shell can be several times too narrow.", "The ground state leaves out spin–orbit coupling, which is strong on Ru, and can change or remove the moments, and with them the order and any gap."]}, "run_times": {"this_property": ["r²SCAN single point with band energies, 5 runs (22 atoms, 128 k-points, spin-polarised): from 19 s (bands at 73 k-points) to 47 s (bands at 320 k-points) on 16 vCPUs, summing to 3.3 min.", "BoltzTraP2, band interpolation and Boltzmann transport (22 atoms, 6 bands, 311 irreducible k-points): 5 s on 4 vCPUs (AMD EPYC).", "Together these used 53 vCPU-minutes."]}}